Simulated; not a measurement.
{"formula": "BaMo4O8(PO4)2", "space_group": "I-42m", "property": "point defect", "of": {"defect": "Pr on Ba's site"}, "method": {"name": "r²SCAN supercell at one k-point, searched from several starting structures in PBEsol, corrected for its size, and set against HSE06's band edges, with the 4f electrons of Pr held in the core, as many as Pr³⁺ has", "program": "VASP 6.6.1, with our DFT code for the band edges and the permittivity, and pydefect 0.10.1 for the correction", "known_error": "This sort of defect wasn't checked systematically, but donors' levels deeper than 0.1 eV were 0.4 eV from measured ones on average, and anion vacancies' 0.6 eV; any level at which the 4f shell of Pr gains or loses an electron is missing, and so is any charge that needs one; formation energies were 0.5 eV off for Schottky and Frenkel pairs, nearly all in halides, and a like calculation of neutral oxygen vacancies was 0.8 eV off."}, "notes": ["Charges from +1 to −3 were calculated, in a supercell of 92 atoms whose images lie 10.6 Å apart. There, at one mean-value k-point, away from Γ, VASP relaxed 19 defect structures with PBEsol, and then, with r²SCAN, the best at each charge that the defect held. A relaxation stops, often at its first step in the second functional, once it is predicted to gain under 4 meV more in the first or 8 meV in the second, and that gain is counted. One that runs out of steps may have up to 50 meV left. The size correction (after Kumagai and Oba) uses a static permittivity of 7.6 to 9.0 by axis.", "The competing phases have Pr only as trivalent, so a real phase with another valence could raise the defect's least cost.", "The 4f electrons of Pr are held in the core, so any band edge, level or trapping that they would bring is left out.", "O₂ is taken as no richer than at 1000 K and 1 bar, and all else is at 0 K.", "Only the nearest neighbours are listed, so longer bonds may be left out. In such a compound of Mo, HSE06's gap may be too wide as well as too narrow, and the levels' depths err with it. The edges' error also passes into the formation energies of charged states, and of those with a shallow or localised carrier.", "The remaining notes are on the crystal's structure and ground state.", "The gap in r²SCAN is typically 20 to 30% too narrow, by our tests."], "caution": "Some of these results are doubtful; see the notes after them.", "values": {"host_band_gap_eV": 3.21, "stable_charges": [1, 0], "further_charges_may_be_stable": true, "transition_levels": [{"charges": "+1/0", "above_valence_band_eV": 1.76, "below_conduction_band_eV": 1.45, "kind": "electron localised at the defect"}], "growth_for_these_energies": {"favours_the_defect": "most", "chemical_potentials_from_elements_at_0_K_eV": {"Pr": -7.98, "Ba": -6.33}, "in_equilibrium_with": ["solid Mo₄O₁₁ from OQMD", "solid MoO₂ from the Materials Project", "solid Mo₃O₆(P₂O₇) (structure by analogy)", "solid PrPO₄ from the Materials Project"]}, "unpaired_electrons_outside_4f_shells": {"+1": 0, "0": 1}, "capture_of_a_carrier": {"charge_before": 0, "captures": "hole", "zero_phonon_line_eV": 1.76, "relaxation_energy_eV": 0.88, "mean_phonon_energy_meV": 75, "huang_rhys_factor": null, "classical_barrier_to_nonradiative_capture_eV": 0.22, "emission_peak_if_radiative_eV": 0.88, "emission_width_at_300_K_eV": 0.64}}, "structure": {"cell": {"a": 7.475, "c": 11.254}, "sites": [["Ba", "2a", 0, 0, 0], ["Mo", "8i", 0.1219, 0.1219, 0.3697], ["P", "4c", 0, 0.5, 0], ["O", "8i", 0.1291, 0.1291, 0.5865], ["O", "8i", 0.1411, 0.1411, 0.2211], ["O", "16j", 0.1144, 0.3744, 0.9222]], "relaxed_in": "r²SCAN", "starting_structure": "a measured one from the Crystallography Open Database"}, "ground_state": {"method": "r²SCAN", "program": "our DFT code", "energy_above_hull_meV_per_atom": 0, "magnetic_order": "none"}, "notes_on_the_results": {"notes": ["Aligned by the mean electrostatic potential, HSE06's valence-band top lies 0.63 eV below r²SCAN's, and its conduction-band bottom 0.26 eV above r²SCAN's, whose gap is 2.32 eV with the supercell's settings. Unless it is said below, a deep level stays put while those edges move, so its depth changes by that edge's shift.", "At the level (+1/0) the electron is localised on a single Mo (one with 6 O neighbours). Its energy is taken from the orbital that it fills, in the distorted cell with that orbital empty, since r²SCAN would spread it out, and moves with the conduction-band bottom from r²SCAN to HSE06. It isn't known whether the defect can turn negative, since no starting structure put a second electron into the first one's distortion.", "At a charge of +1, it has 7 O at 2.52 to 2.77 Å, where Ba had 12 O at 2.90 to 3.05 Å (of which 5 O are now 3.33 to 3.50 Å away), and lies 0.6 Å off the site. At a charge of 0 the defect has the localised electron. 54% of its orbital is on one Mo, with 10% on another Mo and 22% in all on three O nearby. The first Mo's 6 bonds to O, of 1.68 to 2.53 Å, change by between −0.22 and +0.12 Å. Farther out, one Pr at 4.69 Å moves most, by 1.14 Å.", "At a charge of −1 it or the atoms near it can rearrange, but the best such structure that was found misses being stable by 0.14 eV where it comes nearest: it has 8 O at 2.25 to 3.21 Å, where Ba had 12 O at 2.90 to 3.05 Å (of which 4 O are now 3.40 to 3.76 Å away), and lies 0.7 Å off the site.", "At a charge of 0 the defect can capture a hole from the valence-band top, which frees 1.76 eV. The atoms then move, by 13.9 amu^½ Å in mass-weighted distance, and give 0.88 eV to phonons, so the emission peaks at 0.88 eV. Of that relaxation, 0.24 eV is the correction for the cell's size, mostly for the ions' polarisation beyond it. The motion and its forces are only those within the cell. By the forces that set off that motion, the phonons' mean energy is 75 meV, and so the Huang–Rhys factor is 12. That makes the band 0.61 eV wide at half its height in the cold, and 0.64 eV at 300 K. The two states' parabolas cross 0.22 eV up, which is the classical barrier to capture without light. Any error in HSE06's gap passes into these energies. Stiff modes rule the phonons' mean energy, and far softer ones the atoms' motion, so that Huang–Rhys factor can't be trusted. This isn't the light of a transition within Pr's own d or f shells, which wasn't calculated. The hole is taken from its band's edge, though by this method it first traps itself in this crystal, by 0.81 eV, which would lower the zero-phonon line by as much. In our tests in GaN, this method's emission peaks were 0.15 to 0.9 eV too low.", "By this method an electron also traps itself in the perfect crystal, by 0.57 eV, so no more than the rest of its depth binds it to the defect."]}, "run_times": {"this_property": ["Our DFT code, r²SCAN single point (23 atoms, 3×3×3 k-mesh): 10 s on 4 vCPUs (AMD EPYC).", "Our DFT code, HSE06 single point with band energies (23 atoms, 3×3×3 k-mesh, bands at 5 k-points): 2.1 min on 16 vCPUs (AMD EPYC).", "Our DFT code, r²SCAN single point with band energies (23 atoms, 75 k-points, bands at 4 k-points): 17 s on 4 vCPUs (AMD EPYC).", "Our DFT code, r²SCAN DFPT Γ-point phonons, permittivity and Born charges with their ground state (23 atoms, 75 k-points, further k-points of its own for the field's response): 71 s on 16 vCPUs (AMD EPYC).", "pydefect, finite-size charge corrections, 31 runs: 2 to 6 s each on 4 vCPUs (AMD EPYC), summing to 1.7 min.", "Its runs, timed or not, include those on the perfect crystal, and any on an element, but not those behind its hull of competing phases."]}}